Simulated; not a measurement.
{"film": "amorphous In–Si oxide (In:Si = 5:1)", "defect": "a proton", "series": "Protons in whole cells of amorphous oxides, from film to film", "method": "Plane-wave PAW DFT in our DFT code, at the one k-point (¼, ¼, ¼) and at the film's own fixed lattice. r²SCAN found the structures, with the middle of a smooth cutoff at 330 eV in the searches and then at 540 eV. HSE06, DD-PBE0 and HISS are single points at those structures, at 510 eV. DD-PBE0 has 1/ε∞ = 0.274 of exact exchange, by the film's calculated ε∞, and HISS is a double range-separated hybrid. An even number of electrons was relaxed without spin, and then tested for a lower magnetic state in r²SCAN, but not in the hybrids. \"HSE06, relaxed\" has each structure converged again in HSE06. The search alone was at the k-point (½, ½, ½). A site is named by the metals about its O in the perfect film. The proton was relaxed from three starts on every O, and from more on the lower ones, with no anneal of the film. The hydride was relaxed in holes throughout the cell, and again about the lowest. A minimum or a hop wasn't kept if its atoms that move over 0.5 Å are 20 or more, and form a chain across the cell, and so join their own images. A glass can relax for good when it's disturbed. So at low or limiting minima the defect was undone and the film relaxed, and any gain of over 0.05 eV was added back there, and at each minimum that is nearer to that film than to the first. That test can miss a gain, so a low site may still owe some of its depth to one. It can also find a gain that a form hadn't taken, which puts that form too high. At −1, H was also searched throughout the cell as a hydroxyl beside two electrons that metals trap, mostly by drawing two metals together as the O between them made way, or by making room for a lone pair on any Sn, Sb or Ge. That search was at (¼, ¼, ¼), and passed over any form whose undoing left the glass itself lower. Each such form has its own correction for images. It had no hops, so how fast it arises is unknown. Hops between those minima were then tried in rounds, the likeliest to carry the flow first, by nudged elastic bands or from guessed saddles, and each saddle was converged and relaxed down both sides. It gets the lesser of their gains, and lies no lower than either. A converged elastic band also joins its own ends, at its top, and a low one that failed to was run longer, with twice the images. A band can step over a narrow saddle or a gain, or pass through a minimum or a hop that spans the cell, and so may join its ends too low. The search paired only minima whose O lie within 3.5 Å in the perfect film, and tried at most two hops between two O. But the film can shift two O together, so a last stage also allowed pairs whose O lie further apart, and any hop that was guessed to be low. It tried those that were likely to lower the way across, in up to six rounds. The long-range barrier is the top of the lowest way that was found from a site to its own periodic image, over the cell's lowest site, without the zero-point energy. The diffusivity D is that of one defect in equilibrium on the whole periodic network, as the mean of three axes. The search aims at the lowest way in any direction, so D is often that of one channel, which repeats from cell to cell. Rates are from harmonic transition-state theory with quantum modes and no thermal expansion, times Skodje and Truhlar's tunnelling factor for a parabolic barrier. A prefactor is one saddle's rate divided by exp(−barrier/kT), so it includes the zero-point energy, which the barrier leaves out. Every method's rate has r²SCAN's prefactor, in which any other mode within 15 cm⁻¹ of zero counts as 15. The modes are the whole cell's, at the search's settings. A site's share of the time includes its vibrations' free energy, and a rate from the lowest site counts only for that site's share. Only the sites and saddles that matter most were converged at 540 eV, and have their own hybrids and modes. The rest keep the search's energies, moved as those moved on average, though a hybrid can reorder them by a few tenths of an eV. A step's free energy is never taken as lower than that of either end. Where unconverged minima more than halved D in that way, the weightiest were converged too. A missed hop would make D too low, and a missed deeper site too high. A real film also has rarer and deeper sites than one cell, and other defects that trap, so fewer defects should move more slowly there. A formation energy has the Fermi level at the same method's conduction edge, with the atoms at rest, counts O from ½O₂ and H from ½H₂, and has Kumagai and Oba's correction for a charge's images, as the mean over the cell's converged structures at that charge. The level is the Fermi level at which the lowest forms that were found at the two charges tie, wherever they lie in the cell. It's counted from that edge, so one in the gap is negative. D at the edge is for the Fermi level at the conduction edge, if the proton freely becomes the cell's lowest hydride or, where that was searched, its lowest hydroxyl beside two trapped electrons, which are assumed not to move. It counts H's own three modes in each. A hydride can in fact hop, which may raise it by several decades where the (+1/−1) level is in the gap, while a lower form at −1 would lower it. A metal counts as bonded to O and to H within 2.65 and 2.45 Å for In and 2.15 and 1.95 Å for Si. A bond to O is broken or made if it passes that by 0.15 Å on both sides.", "film's_making": "The film is modelled by 6 cubic and periodic cells of 155 atoms, with no surface and no hydrogen of their own. They're fully oxidised (In at +3, Si at +4), so no cation dopes them, and they have no carriers. A learned potential cooled each from a melt, at 30 K/ps from 1,900 to 700 K, at no pressure. Its cations began mixed at random, and cells so small can't show whether they would separate. r²SCAN relaxed the cells to zero pressure, though a cube keeps a shear stress, mostly of 1 to 2 GPa, and aged them: it put a vacancy (neutral, and +2) or a proton at each O, or a hydride beside each metal atom, relaxed, undid that and relaxed again, and kept forms that were over 0.04 eV lower with no O–O or metal–metal bond. A wider search can still find lower ones. A sputtered or ALD film isn't made so, and its structure may differ.", "known_errors": "The following tests are of the same methods in amorphous In–Ga–Zn oxides, and not in this film. In six cells of different compositions, r²SCAN's search went on with more starts at every O and about 70% more hops, but within its limits on which minima it pairs. That moved the barrier by at most 0.04 eV (3%), and D at 300 °C by at most 0.4 of a decade. An anneal by a learned potential, of 32 ps at up to 900 K, then led to a deeper site in two, by 0.12 and 0.18 eV (9 and 15% of the barrier, and about a decade in D), or in all six, by up to 0.5, if changes that span the cell count. In 14 cells the lowest site and the two weightiest saddles were converged again in a cell eight times as large, in r²SCAN at the lower cutoff and with no new search. The heights of 27 saddles moved by 0.12 eV (root mean square; 9% of the mean barrier), and by up to 0.3, while 1 didn't converge. None of those cells was of lowered density. Some of a site's depth in a hybrid may be a gain of the film's that r²SCAN lacks. The remaining tests were of single hops in such films. At the full cutoff and with opposite finite differences, 12 hops' r²SCAN prefactors moved by 0.08 of a decade (root mean square; 20%), but the harmonic approximation itself wasn't tested. At the same structures, 31 r²SCAN barriers differed in VASP by 0.05 eV (root mean square; 6%). Against the RPA at the same structures, 36 barriers of defects with H were on average 12% lower in r²SCAN, and 7 to 8% in HSE06 and DD-PBE0, while HISS's scattered by 12%. For 24 of bare vacancies, the root mean square difference was 5% in HSE06 and DD-PBE0, 10% in r²SCAN and 14% in HISS.", "lab_check": "Nothing that this method gives for defects in this film has been checked against measurements. Against six measured amorphous oxides with Sn or Mg, HSE06's gaps were on average 31% too narrow, and HISS's and DD-PBE0's 12 and 15% off (root mean squares). What follows is of the same method in oxides of In, Ga and Zn alone. For H⁺ in crystalline In₂O₃, HSE06's diffusivity at 450 °C was 6 times the measured one, within our bar of 30 times, but its activation energy was 44% (0.21 eV) too high, which misses our bar of 25%. In amorphous InGaZnO₄, HSE06's diffusivity (a geometric mean of eight cells) was off from four measured ones by a factor of 12 (from the logarithms' root mean square), within the bar of 30, being about 12 times too low at 100 °C and 19 times too high at 400. Its activation energy was 54% (0.44 eV) over the slope through those four, which misses the bar of 25%, and the other methods' were 46 to 68% over. The search was widened after the first comparison, in which HSE06 had a factor of 14 and 61%. The four are from one study, by way of a later paper's figure, of films rich in H whose ratio we took to be 1:1:1, and don't lie on one line: deuterium's slope up to 200 °C is 0.89 eV, and H's from 300 °C is 1.29. In crystalline ZnO, where we set no bar as measured slopes disagree, HSE06's diffusivity at 300 °C was about 85 times two measured ones, which traps may lower. Models of films' anneals and transistors' drift that were built on like calculations have missed their tests against measurements.", "cell": {"name": "cell 1", "atoms": "In50 Si10 O95", "side_Å": 12.6, "film's_density_g/cm³": 6.14, "defects_per_cm³": "5e+20"}, "search": "426 relaxations and 364 tried hops (4 of them in the last stage) gave 269 minima and 257 saddles that were kept. Of those, 4 sites and 14 tops were converged at 540 eV and kept, which in r²SCAN at 300 °C have 99% of the defect's time and 87% of the resistance. The main ones are given.", "lowest_sites": [{"site": "O 70 (In3)", "hydrogen": [{"nearest_O_Å": 0.998, "next_O_Å": 1.55, "between_those_O_Å": 2.54, "nearest_O's_metals": "In at 2.09 Å (5 O), In at 2.18 Å (5 O)", "Bader_charge_e": 0.63}], "film's_change": {"furthest_move": "O by 0.52 Å", "move_over_0.5_Å": "1 O", "bonds_broken": "1 In–O", "bonds_made": "2 In–O"}, "over_the_lowest_eV": {"r²SCAN": 0.0, "HSE06": 0.0, "DD-PBE0": 0.02, "HISS": 0.12, "HSE06, relaxed": 0.02}, "share_of_the_defect's_time_in_r²SCAN": {"100 °C": "25%", "400 °C": "21%"}}, {"site": "O 70 (In3)", "hydrogen": [{"nearest_O_Å": 0.997, "next_O_Å": 1.57, "between_those_O_Å": 2.55, "nearest_O's_metals": "In at 2.10 Å (5 O), In at 2.15 Å (5 O)", "Bader_charge_e": 0.63}], "film's_change": {"furthest_move": "In by 0.28 Å"}, "over_the_lowest_eV": {"r²SCAN": 0.02, "HSE06": 0.05, "DD-PBE0": 0.07, "HISS": 0.21, "HSE06, relaxed": 0.0}, "share_of_the_defect's_time_in_r²SCAN": {"100 °C": "75%", "400 °C": "76%"}}, {"site": "O 107 (In3)", "hydrogen": [{"nearest_O_Å": 0.988, "next_O_Å": 1.78, "between_those_O_Å": 2.76, "nearest_O's_metals": "In at 2.16 Å (6 O), In at 2.17 Å (6 O), In at 2.45 Å (6 O)", "Bader_charge_e": 0.61}], "film's_change": {"furthest_move": "O by 0.62 Å", "move_over_0.5_Å": "1 O"}, "over_the_lowest_eV": {"r²SCAN": 0.11, "HSE06": 0.0, "DD-PBE0": 0.0, "HISS": 0.0, "HSE06, relaxed": 0.0}, "share_of_the_defect's_time_in_r²SCAN": {"100 °C": "0%", "400 °C": "1%"}}], "lowest_way_across_in_r²SCAN": {"steps": 28, "sites": "O 84 (In4), O 153 (In3), O 131 (In2Si), O 70 (In3), O 106 (In4), O 149 (In3), O 94 (In2Si), O 98 (In3), O 63 (In4), O 154 (In4), O 111 (In4), O 77 (In2Si), O 107 (In3), O 66 (In3), O 84 (In4)"}, "limiting_steps": [{"step": "the proton turns on its O", "top": "a saddle", "sites": ["In4"], "H_moves_Å": 2.59, "film's_change": {"furthest_move": "O by 1.61 Å", "move_over_0.5_Å": "2 O", "bonds_broken": "2 In–O", "bonds_made": "2 In–O"}, "hydrogen": [{"nearest_O_Å": 0.972, "next_O_Å": 1.95, "between_those_O_Å": 2.66, "nearest_O's_metals": "In at 2.04 Å (5 O), In at 2.13 Å (5 O)", "Bader_charge_e": 0.58}], "atoms_within_3.5_Å_of_the_moving_H_xyz": "H 0.00 0.00 0.00; O -0.12 0.80 -0.53; O -1.32 -1.37 0.43; O 1.28 -0.99 1.12; In 0.26 -2.07 -0.78; In -0.82 1.91 1.03; O 1.38 -0.81 -2.05; In 1.62 1.21 -1.69; In -0.36 -1.29 2.36; O -1.19 0.73 2.65; O -2.64 1.95 -0.15; O 3.11 1.14 -0.08; O 1.07 2.37 2.11; O 0.19 2.70 -2.18", "imaginary_wavenumber_cm⁻¹": 551, "over_the_lowest_site_eV": {"r²SCAN": 1.16, "HSE06": 1.09, "DD-PBE0": 1.1, "HISS": 1.15, "HSE06, relaxed": 1.11}, "prefactor_from_r²SCAN's_lowest_site_THz": {"100 °C": 2.2, "200 °C": 2.3, "300 °C": 2.5, "400 °C": 2.6}, "share_of_the_network's_resistance_in_r²SCAN": {"100 °C": "40%", "400 °C": "21%"}}, {"step": "the proton turns on its O", "top": "a saddle", "sites": ["In4"], "H_moves_Å": 2.15, "film's_change": {"furthest_move": "O by 1.21 Å", "move_over_0.5_Å": "2 O", "bonds_broken": "2 In–O", "bonds_made": "1 In–O"}, "hydrogen": [{"nearest_O_Å": 0.968, "next_O_Å": 1.95, "between_those_O_Å": 2.63, "nearest_O's_metals": "In at 2.03 Å (5 O), In at 2.11 Å (5 O)", "Bader_charge_e": 0.58}], "atoms_within_3.5_Å_of_the_moving_H_xyz": "H 0.00 0.00 0.00; O -0.13 0.79 -0.54; O -1.33 -1.39 0.30; O 1.14 -0.16 1.80; In -0.90 1.99 0.91; In -0.11 -2.11 -1.26; O 1.05 -0.71 -2.29; In 1.49 1.25 -1.80; In -0.53 -1.30 2.26; O -1.38 0.92 2.59; O 2.98 1.19 -0.19; O -2.73 1.96 -0.27; O 2.27 -2.43 -0.75; O 0.89 2.63 2.03; In 3.13 -0.40 1.49", "imaginary_wavenumber_cm⁻¹": 451, "over_the_lowest_site_eV": {"r²SCAN": 1.17, "HSE06": 1.07, "DD-PBE0": 1.07, "HISS": 1.07, "HSE06, relaxed": 1.07}, "prefactor_from_r²SCAN's_lowest_site_THz": {"100 °C": 3.1, "200 °C": 3.5, "300 °C": 3.8, "400 °C": 4.1}, "share_of_the_network's_resistance_in_r²SCAN": {"100 °C": "32%", "400 °C": "24%"}}, {"step": "the proton moves to another O, with its O–H bond whole at the top", "top": "a saddle", "sites": ["In3", "In4"], "H_moves_Å": 3.58, "film's_change": {"furthest_move": "O by 1.11 Å", "move_over_0.5_Å": "2 O", "bonds_broken": "1 In–O", "bonds_made": "1 In–O"}, "hydrogen": [{"nearest_O_Å": 1.018, "next_O_Å": 1.46, "between_those_O_Å": 2.45, "nearest_O's_metals": "In at 2.10 Å (5 O), In at 2.19 Å (5 O), In at 2.62 Å (7 O)", "Bader_charge_e": 0.6}], "atoms_within_3.5_Å_of_the_moving_H_xyz": "H 0.00 0.00 0.00; O -0.57 -0.71 0.45; O 0.81 1.19 -0.26; In 2.22 -0.23 -0.11; In -2.17 0.41 -0.53; In -0.47 0.18 2.35; O 1.60 -2.12 -0.38; O -1.42 -0.33 -2.32; O -2.61 0.55 1.60; O -0.51 2.36 2.04; In 1.01 3.02 0.57; In 0.36 -3.10 0.98; O -2.29 2.50 -0.65; O -0.66 -2.93 -1.75", "imaginary_wavenumber_cm⁻¹": 93, "over_the_lowest_site_eV": {"r²SCAN": 1.15, "HSE06": 0.99, "DD-PBE0": 1.0, "HISS": 1.0, "HSE06, relaxed": 1.01}, "prefactor_from_r²SCAN's_lowest_site_THz": {"100 °C": 0.88, "200 °C": 0.94, "300 °C": 0.96, "400 °C": 0.97}, "share_of_the_network's_resistance_in_r²SCAN": {"100 °C": "14%", "400 °C": "10%"}}, {"step": "the proton turns on its O", "top": "a saddle", "sites": ["In2Si"], "H_moves_Å": 2.44, "film's_change": {"furthest_move": "O by 0.66 Å", "move_over_0.5_Å": "1 O"}, "hydrogen": [{"nearest_O_Å": 0.974, "next_O_Å": 1.94, "between_those_O_Å": 2.68, "nearest_O's_metals": "Si at 1.66 Å (4 O), In at 2.20 Å (6 O)", "Bader_charge_e": 0.61}], "atoms_within_3.5_Å_of_the_moving_H_xyz": "H 0.00 0.00 0.00; O -0.78 0.55 0.17; O 1.63 0.38 -0.98; Si -1.76 -0.39 1.13; In 0.41 2.18 -0.72; O -0.25 -1.04 -2.10; Si 1.28 -1.10 -1.70; O -1.62 -1.83 0.43; O -1.12 -0.17 2.59; O 1.69 -2.30 -0.68; O 1.01 2.40 1.36; In -2.09 -1.85 -1.74; In -0.01 -3.33 0.40; O 0.40 -2.50 2.26; O -3.29 0.06 1.03; O -0.06 2.00 -2.82; O 2.08 -0.40 2.74; O -1.95 2.68 -1.05", "imaginary_wavenumber_cm⁻¹": 272, "over_the_lowest_site_eV": {"r²SCAN": 1.07, "HSE06": 1.15, "DD-PBE0": 1.18, "HISS": 1.34, "HSE06, relaxed": 1.18}, "prefactor_from_r²SCAN's_lowest_site_THz": {"100 °C": 100.0, "200 °C": 97.0, "300 °C": 97.0, "400 °C": 99.0}, "share_of_the_network's_resistance_in_r²SCAN": {"100 °C": "0%", "400 °C": "1%"}, "sets_the_barrier_in": ["HISS"]}, {"step": "the proton moves to another O", "top": "a saddle", "sites": ["In4", "In4"], "H_moves_Å": 0.68, "film's_change": {"furthest_move": "In by 0.68 Å", "move_over_0.5_Å": "1 In", "bonds_broken": "2 In–O", "bonds_made": "1 In–O"}, "hydrogen": [{"nearest_O_Å": 1.211, "next_O_Å": 1.23, "between_those_O_Å": 2.44, "nearest_O's_metals": "In at 2.17 Å (5 O), In at 2.27 Å (5 O), In at 2.29 Å (6 O)", "Bader_charge_e": 0.61}], "atoms_within_3.5_Å_of_the_moving_H_xyz": "H 0.00 0.00 0.00; O 0.56 0.27 -1.04; O -0.63 -0.28 1.02; In -0.98 -1.05 -1.83; In 0.52 1.15 2.14; O 0.10 2.64 0.75; O 2.31 -0.86 1.28; In 2.74 -0.03 -0.52; O -2.64 0.08 -1.10; O -0.89 -2.71 -0.41; In 0.66 2.54 -1.33; In -2.81 -0.30 1.08; In -0.34 -2.07 2.25", "imaginary_wavenumber_cm⁻¹": 839, "over_the_lowest_site_eV": {"r²SCAN": 1.22, "HSE06": 1.17, "DD-PBE0": 1.2, "HISS": 1.3, "HSE06, relaxed": 1.18}, "prefactor_from_r²SCAN's_lowest_site_THz": {"100 °C": 930.0, "200 °C": 500.0, "300 °C": 340.0, "400 °C": 260.0}, "share_of_the_network's_resistance_in_r²SCAN": {"100 °C": "0%", "400 °C": "1%"}, "sets_the_barrier_in": ["HSE06", "DD-PBE0", "HSE06, relaxed"]}, {"step": "the proton moves to another O", "top": "a saddle", "sites": ["In3", "In4"], "H_moves_Å": 1.73, "film's_change": {"furthest_move": "In by 0.38 Å"}, "hydrogen": [{"nearest_O_Å": 1.183, "next_O_Å": 1.28, "between_those_O_Å": 2.46, "nearest_O's_metals": "In at 2.11 Å (5 O), In at 2.29 Å (6 O), In at 2.38 Å (5 O)", "Bader_charge_e": 0.6}], "atoms_within_3.5_Å_of_the_moving_H_xyz": "H 0.00 0.00 0.00; O 1.02 -0.07 -0.60; O -1.08 0.07 0.69; In -0.05 1.58 1.69; In -0.55 -0.74 -2.27; In 2.10 -1.70 0.22; In -1.37 -1.98 1.33; O -1.25 -2.26 -1.08; O 0.66 -2.38 1.73; O -0.22 3.10 0.08; O -0.15 1.10 -3.00; In 2.93 1.05 -1.19; O 0.29 0.20 3.36", "imaginary_wavenumber_cm⁻¹": 865, "over_the_lowest_site_eV": {"r²SCAN": 1.21, "HSE06": 1.2, "DD-PBE0": 1.23, "HISS": 1.37, "HSE06, relaxed": 1.2}, "prefactor_from_r²SCAN's_lowest_site_THz": {"100 °C": 330.0, "200 °C": 170.0, "300 °C": 110.0, "400 °C": 85.0}, "share_of_the_network's_resistance_in_r²SCAN": {"100 °C": "0%", "400 °C": "1%"}, "sets_the_barrier_in": ["r²SCAN"]}], "long-range_barrier_eV": {"r²SCAN": 1.21, "HSE06": 1.17, "DD-PBE0": 1.2, "HISS": 1.34, "HSE06, relaxed": 1.18}, "its_range_across_methods": {"eV": 0.17, "percent_of_their_mean": 14}, "that_barrier_plus_the_lowest_site's_formation_energy_eV": {"r²SCAN": -0.12, "HSE06": -0.05, "DD-PBE0": 0.34, "HISS": 0.33, "HSE06, relaxed": 0.01}, "level_(+1/−1)_between_the_lowest_forms,_with_H⁻_alone_at_−1,_from_the_conduction_edge_eV": {"r²SCAN": 1.04, "HSE06": 0.9, "DD-PBE0": 0.49, "HISS": 0.49, "HSE06, relaxed": 0.88}, "that_level_with_the_lower_of_H⁻_and_a_hydroxyl_beside_two_trapped_electrons_eV": {"r²SCAN": 0.82, "HSE06": 0.67, "DD-PBE0": 0.3, "HISS": 0.38, "HSE06, relaxed": 0.63}, "methods_agree_on_that_one's_sign": true, "note_on_it": "In r²SCAN it rests on a shallow trap, whose electrons the band may take in a larger cell.", "diffusivity": {"100 °C": {"log10_of_D_in_cm²/s": {"r²SCAN": -17.8, "HSE06": -16.7, "DD-PBE0": -16.7, "HISS": -17.8, "HSE06, relaxed": -17.2}, "range_in_decades": 1.1, "log10_of_D_at_the_edge": "the same", "proton's_over_deuteron's_in_r²SCAN": 1.4}, "200 °C": {"log10_of_D_in_cm²/s": {"r²SCAN": -14.5, "HSE06": -13.6, "DD-PBE0": -13.6, "HISS": -14.2, "HSE06, relaxed": -14.0}, "range_in_decades": 0.9, "log10_of_D_at_the_edge": "the same", "proton's_over_deuteron's_in_r²SCAN": 1.3}, "300 °C": {"log10_of_D_in_cm²/s": {"r²SCAN": -12.3, "HSE06": -11.6, "DD-PBE0": -11.6, "HISS": -11.9, "HSE06, relaxed": -11.9}, "range_in_decades": 0.7, "log10_of_D_at_the_edge": "the same", "proton's_over_deuteron's_in_r²SCAN": 1.3}, "400 °C": {"log10_of_D_in_cm²/s": {"r²SCAN": -10.7, "HSE06": -10.2, "DD-PBE0": -10.1, "HISS": -10.3, "HSE06, relaxed": -10.5}, "range_in_decades": 0.6, "log10_of_D_at_the_edge": "the same", "proton's_over_deuteron's_in_r²SCAN": 1.3}}, "Arrhenius_fit_of_D": {"activation_energy_eV": {"r²SCAN": 1.18, "HSE06": 1.08, "DD-PBE0": 1.09, "HISS": 1.25, "HSE06, relaxed": 1.12}, "log10_of_D0_in_cm²/s": {"r²SCAN": -1.9, "HSE06": -2.1, "DD-PBE0": -2.0, "HISS": -0.9, "HSE06, relaxed": -2.1}}, "notes": ["The defect was undone at 50 minima of charge +1, and the film gained under 0.05 eV at each.", "At 1 of these sites and saddles the modes failed, or didn't suit a minimum or a saddle, so the others' stand in.", "At 1 of the converged sites and tops the run in relaxed HSE06 failed or moved away, so the HSE06 single point stands in, plus the others' mean change on relaxing."], "run_times": ["rough r²SCAN relaxations of a search, in our DFT code, 56 runs (155 atoms): 48 to 537 s each on 4 vCPUs (AMD EPYC, Intel Xeon).", "rough r²SCAN searches for saddles, from guesses or nudged elastic bands, with their descents, in our DFT code, 361 runs (156 atoms): 102 to 2,887 s each on 4 vCPUs (AMD EPYC, AMD EPYC 9755, Intel Xeon).", "r²SCAN relaxation and single point, in our DFT code, 4 runs (156 atoms): 155 to 420 s each on 8 vCPUs (AMD EPYC, Intel Xeon).", "single points in HSE06, DD-PBE0, HISS, with the search for lower states, in our DFT code, 18 runs (156 atoms): 35 to 107 s each on one H100.", "HSE06 relaxation and single point, in our DFT code, 4 runs (156 atoms): 21 to 54 s each on one H100.", "the whole cell's rough r²SCAN force constants, by finite differences, in our DFT code, 15 runs (156 atoms): 98 to 140 s each on one H100.", "r²SCAN saddle search and single point, in our DFT code, 14 runs (156 atoms): 158 to 785 s each on 8 vCPUs (AMD EPYC, Intel Xeon).", "HSE06 saddle search and single point, in our DFT code, 13 runs (156 atoms): 26 to 53 s each on one H100.", "the whole cell's rough r²SCAN force constants, by finite differences, in our DFT code, 3 runs (156 atoms): 2,744 to 4,257 s each on 16 vCPUs (AMD EPYC 9755, Intel Xeon).", "the molecule H₂ in each method, in our DFT code (2 atoms): 158 s on 8 vCPUs (AMD EPYC)."]}